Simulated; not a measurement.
{"formula": "NbPd4Zn5", "space_group": "P4/mmm", "property": "orbital make-up of the electronic states", "method": {"name": "r²SCAN, with Löwdin's projections of the states", "program": "our DFT code", "known_error": "In our tests on 61 crystals, our DFT code and VASP agreed within 0.05 eV on a centre and 1 point on a share nine times in ten, but another choice of orbitals often changes a share by 10 to 60% of itself, and typically moves a centre by 0.1 eV, or by 0.3 for an early metal's d and 0.7 for a metal's p."}, "notes": ["Our DFT code projects the states on free atoms' orbitals, made orthogonal by Löwdin's method, and our own script averages over energy, so counts and shares are approximate.", "A shell's centre is the mean energy of the middle 80% of its filled states, over all its element's atoms, and its marks are the means around their 10% and 90% points. Its count includes its share of the bonds, so a formally empty shell has one too.", "In our tests against measurement (in arXiv:1505.05245 and arXiv:2007.11150), r²SCAN put the d states of Zn and Cd 1.6 to 3.2 eV too high.", "Energies are from the Fermi level, and states are counted down to −12 eV, or −17 for Nb 4d and Zn 3d. A shell may have gaps between its marks, so its centre is a mean and needn't be a level. Weight in a distant band can pull a mark far out, and the centre too.", "Densities of states are of both spins, and are converged to about 5%, except beside narrow peaks and in dips. Those at the Fermi level are averaged over about 0.1 eV, so beside a steep edge they take in its tail."], "caution": "Some of these results are doubtful; see the notes after them.", "structure": {"cell": {"a": 2.888, "c": 17.178}, "sites": [["Nb", "1a", 0, 0, 0], ["Pd", "2g", 0, 0, 0.2101], ["Pd", "2g", 0, 0, 0.4032], ["Zn", "1d", 0.5, 0.5, 0.5], ["Zn", "2h", 0.5, 0.5, 0.1131], ["Zn", "2h", 0.5, 0.5, 0.3058]], "relaxed_in": "r²SCAN", "starting_structure": "a calculated one from the Alexandria database"}, "values": {"filled_shells": {"Nb 4d": {"electrons_per_atom": 4.7, "centre_eV": -1.88, "lower_mark_eV": -5.0, "upper_mark_eV": -0.4}, "Pd 4d": {"electrons_per_atom": 9.6, "centre_eV": -3.29, "lower_mark_eV": -5.6, "upper_mark_eV": -1.9}, "Zn 3d": {"electrons_per_atom": 10.0, "centre_eV": -7.41, "lower_mark_eV": -7.8, "upper_mark_eV": -6.7}}, "states_at_the_fermi_level_per_eV_per_atom": 0.3, "mean_states_per_eV_per_atom_in_ranges_from_the_fermi_level": {"−1.5 to 0 eV": 0.41, "−0.3 to 0 eV": 0.33, "0 to 0.3 eV": 0.3, "0 to 1.5 eV": 0.34}, "shares_at_the_fermi_level_percent": {"Nb 4d": 33, "Pd 4d": 17, "Zn 3d": 2, "the rest": 48}, "states_at_the_fermi_level_per_eV_per_atom_of_its_element": {"Nb 4d": 1.01, "Pd 4d": 0.13, "Zn 3d": 0.009}}, "ground_state": {"method": "r²SCAN", "program": "our DFT code", "energy_above_hull_meV_per_atom": 34, "magnetic_order": "none"}, "notes_on_the_results": {"notes": ["Within 1.5 eV of the Fermi level the density of states, per eV and atom and averaged over about 0.1 eV, is highest (0.61) at −0.90 eV. Within 1.5 eV of the Fermi level it is lowest (0.27) at the upper end of that range.", "The rest of the states lies in shells that aren't named, such as most elements' outer s, or in no orbital, as between the atoms. At the Fermi level it is so large that the named shells are a poor description. Most metals' empty p shells aren't projected on, so their neighbours' counts and shares take in part of that weight."]}, "run_times": {"this_property": ["Our DFT code, r²SCAN single point with density of states (10 atoms, 432 k-points, 2,116-point k-mesh for the density of states): 20 s on 16 vCPUs (AMD EPYC)."]}}